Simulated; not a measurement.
{"formula": "Ba6RhIn2", "space_group": "P2_1/c", "property": "magnetic ground state among collinear orders", "method": {"name": "r²SCAN", "program": "dft", "known_error": "On metals with no moment on V to Ni or in an f shell in our tests, it told rightly whether a magnet has a net moment or is an antiferromagnet in 4 of 7, gave moments to 7 of 18 that have no magnetic order, and made weak magnets' moments several times too large. Its competing phases and elements may have used any of our builds. Put on one zero, their energies agreed within 0.13 meV per atom in nine of ten, but about one magnetic run in fifty ended in another state."}, "notes": ["The moments are spins alone, and a site's is that within a sphere whose radius is about 0.4 of its atom's shortest bond.", "A label such as Ba1 counts that element's sites, in the structure's order.", "r²SCAN can give a metal moments that are too large, or that the real one lacks, and can choose the wrong order."], "caution": "Some of these results are doubtful; see the notes after them.", "structure": {"cell": {"a": 8.119, "b": 8.847, "c": 14.216, "beta": 124.77}, "sites": [["Ba", "4e", 0.1508, 0.0231, 0.2469], ["Ba", "4e", 0.2269, 0.7007, 0.0508], ["Ba", "4e", 0.3555, 0.1773, 0.0492], ["Rh", "2a", 0, 0, 0], ["In", "4e", 0.2759, 0.0867, 0.7487]], "relaxed_in": "r²SCAN", "starting_structure": "a calculated one from the Alexandria database"}, "values": {"magnetic_order": "ferromagnetic", "kind_of_order_is_decided_in_this_method": true, "net_moment_μB_per_formula_unit": 2.95, "magnetisation_T": 0.082, "site_moments_μB": {"Ba1": 0.05, "Ba2": 0.05, "Ba3": 0.05, "Rh": 0.09, "In": 0.4}, "spin_polarisation_at_fermi_level_percent": -75, "list_of_orders": [{"order": "parallel spins", "energy_meV_per_magnetic_atom": 0}, {"order": "spins opposed in none of the In–In pairs at 5.72 Å, half at 6.02 Å and half at 6.08 Å", "energy_meV_per_magnetic_atom": 17.9}, {"order": "spins opposed in half of the In–In pairs at 5.72 Å, none at 6.02 Å and all at 6.08 Å (0.2 μB on In)", "energy_meV_per_magnetic_atom": 24}, {"order": "spins opposed in all of the In–In pairs at 5.72 Å, all at 6.02 Å and none at 6.08 Å (0.3 μB on In)", "energy_meV_per_magnetic_atom": 28}]}, "ground_state": {"method": "r²SCAN", "program": "dft", "energy_above_hull_meV_per_atom": 18}, "notes_on_the_results": {"notes": ["By their coarse meshes of k-points, the list's energies can be several meV off.", "The polarisation is averaged over about 0.1 eV, and is negative since it favours the minority spin.", "This is the lowest state found from 14 collinear starts. The list's distances and energies, per In, are from rougher runs with fewer k-points, on the structure relaxed from parallel spins. With the two compared states relaxed and with the full k-points, the best other state lies 16.2 meV per In higher. Most of the moment lies outside the spheres of the atoms that count as magnetic, so these energies aren't couplings between those atoms' spins. The list leaves out further states, from +31 up."]}}